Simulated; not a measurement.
{"material": "amorphous Si₈₂Al₁₈ oxynitride with 67% N", "nominal_atomic_percent": {"Al": 7.41, "N": 39.44, "O": 19.42, "Si": 33.73}, "how_its_cells_were_made": "The learned potential PET-MAD-S 1.6 cooled 6 melts of about 100 atoms (starting temperature 3600 to 4200 K) at 79 to 92 K/ps, with its pressure corrected to DFT's, to 45% of their starting temperature, and then to 300 K in a few ps. VASP, in r²SCAN+rVV10 without spin, then relaxed each glass's atoms and volume at 0 K. Springs kept the hot anions from pairing. So fast a quench leaves more disorder than a real glass has, and the composition may really crystallise or unmix.", "cell": "Number 3 of 6. One cell's values scatter about the glass's.", "atoms_in_the_cell": {"Al": 7, "N": 39, "O": 18, "Si": 33}, "structure": {"method": "A learned potential's quench, last relaxed in r²SCAN+rVV10 by our DFT code.", "cubic_cell_side_angstrom": 10.167, "positions_angstrom": {"Al": [[1.34, 2.28, 9.82], [7.01, 3.57, 3.63], [8.87, 8.73, 6.62], [6.5, 1.68, 5.38], [8.21, 5.09, 1.82], [8.9, 0.78, 0.22], [5.44, 4.44, 1.18]], "N": [[7.4, 0.64, 1.36], [4.42, 0.22, 1.19], [8.01, 7.42, 0.81], [0.92, 7.93, 2.18], [1.5, 9.53, 4.69], [2.73, 2.26, 0.93], [5.4, 3.24, 4.73], [5.65, 2.65, 2.15], [0.97, 1.06, 8.42], [9.4, 1.32, 3.39], [8.29, 1.13, 8.72], [9.98, 2.18, 0.7], [3.87, 10.02, 8.39], [0.69, 6.94, 9.4], [4.42, 6.53, 3.99], [6.61, 7.95, 3.26], [1.6, 0.06, 2.04], [4.97, 8.74, 5.74], [4.75, 5.72, 6.62], [6.06, 0.95, 6.96], [9.02, 9.15, 3.07], [10.11, 7.49, 5.86], [7.17, 3.57, 7.86], [1.1, 3.46, 2.85], [6.75, 0.34, 4.17], [2.97, 4.25, 4.96], [9.08, 6.41, 3.48], [3.69, 4.35, 2.38], [4.55, 4.52, 9.57], [6.42, 6.25, 8.88], [5.65, 1.95, 9.55], [3.36, 1.49, 3.56], [9.97, 9.38, 0.1], [9.93, 5.46, 1.31], [9.33, 0.38, 6.27], [8.05, 2.74, 5.2], [6.58, 5.15, 2.79], [3.22, 0.8, 6.28], [1.04, 2.12, 5.17]], "O": [[4.54, 3.23, 7.24], [2.67, 7.19, 5.72], [1.7, 8.63, 7.5], [8.31, 5.33, 6.12], [9.65, 2.94, 7.19], [2.59, 8.68, 10.11], [5.35, 6.61, 1.24], [8.51, 3.53, 2.62], [9.11, 5.06, 9.0], [7.19, 4.42, 0.42], [8.58, 8.2, 8.28], [5.58, 8.6, 9.79], [3.49, 6.85, 8.62], [7.53, 8.25, 5.7], [0.31, 4.78, 5.15], [1.75, 5.94, 3.33], [2.9, 2.37, 8.65], [1.56, 4.27, 10.16]], "Si": [[0.41, 6.38, 2.54], [4.41, 3.0, 8.88], [4.67, 10.12, 6.84], [9.52, 1.6, 5.08], [4.29, 7.13, 5.63], [0.6, 9.35, 3.21], [0.27, 5.36, 9.93], [6.41, 7.28, 0.09], [7.46, 4.81, 9.02], [6.46, 8.92, 4.74], [4.43, 4.13, 5.94], [1.2, 9.02, 0.93], [4.41, 2.84, 3.33], [3.2, 5.41, 3.68], [5.85, 1.33, 1.04], [4.23, 9.48, 9.94], [2.55, 0.93, 7.86], [1.35, 3.68, 4.58], [3.02, 0.95, 1.95], [6.82, 1.81, 8.29], [5.72, 6.58, 2.91], [2.24, 3.69, 1.58], [1.44, 8.23, 5.89], [8.34, 3.75, 6.59], [7.99, 0.37, 2.95], [9.3, 7.98, 9.67], [8.21, 7.75, 2.65], [2.1, 7.67, 8.76], [9.63, 1.31, 7.69], [9.46, 6.08, 5.19], [9.85, 2.6, 2.3], [4.78, 5.79, 8.4], [2.3, 0.94, 4.88]]}}, "density": {"method": "The volume that VASP's r²SCAN+rVV10 gave after the learned potential's quench.", "known_error": "It was 4% from the measured density (root mean square) in 45 oxide glasses and dense films.", "g_per_cm3": 3.08}, "thermal_conductivity": {"method": "Calculated by the harmonic theory of Allen and Feldman, in r²SCAN+rVV10 without spin, by our plane-wave PAW DFT code. That relaxed the cell's atoms again at its volume, to 0.003 eV/Å, and found its force constants by perturbation theory, at 500 eV and Γ. They were interpolated to 4×4×4 wavevectors, with the long-ranged forces of the Born charges. A mode's diffusivity sums its couplings to the others by the heat flux, and we gave that sum's delta function a Gaussian's standard deviation of 1.8 meV, which is four spacings of the lower half of the modes. The modes have Bose–Einstein statistics, and the structure is frozen at every temperature. Anharmonicity, the long free paths of sound waves, any electrons' heat and a film's interfaces are left out.", "known_error": "It usually reads low, and it failed its check on films. For about 55 bulk oxide glasses at room temperature, it gave a median 0.8 of the measured value, and 0.65 to 1.1 for eight in ten. About a quarter of those were measured as diffusivities, which we multiplied by our own heat capacities. For 19 oxide and nitride films the median was 0.8 too, but that range was 0.5 to 1.6, and it predicted the changes between one laboratory's films no better than assuming none. In–Zn and In–Ga–Zn oxides read 0.45 to 0.75, and no oxide of Hf or Zr could be checked. Other temperatures are nearly unchecked, and the cold values can be much lower still, as Si₃N₄'s was at 100 K.", "cautions": ["Some of these results are doubtful; see the notes after them."], "at_300_k_w_per_m_k": 1.44, "along_x_y_and_z_at_300_k_w_per_m_k": [1.5, 1.36, 1.45], "by_temperature_w_per_m_k": {"100 K": 0.514, "150 K": 0.842, "200 K": 1.1, "250 K": 1.29, "300 K": 1.44, "400 K": 1.63, "500 K": 1.75, "600 K": 1.83}, "notes_on_the_results": {"cautions": ["In this cell, halving or doubling the Gaussian changes the value at 100 K by 20%."]}}, "dielectric_response": {"method": "Perturbation theory in r²SCAN+rVV10 by our DFT code, on a shifted 2×2×2 mesh, with the ions' part from the harmonic modes at Γ. One soft mode can dominate that part in a cell.", "known_error": "These weren't themselves checked against measurements. In 356 oxide cells both constants were a median 2% above those of a method in VASP, whose static constant erred by about 25% against measured oxides. That one was 1.6 to 1.8 times too high for five of nine films with much La or Zr, and only 0.4 to 0.6 of the four highest measured constants, those of Nb₂O₅, SrTa₂O₆, LaLuO₃ and a bismuth borate.", "electronic_dielectric_constant": 3.68, "static_dielectric_constant": 8.2, "mean_born_charges_e": {"Al": 2.85, "N": -2.37, "O": -2.05, "Si": 3.32}}, "run_times": ["r²SCAN+rVV10 relaxation, perturbation theory with a field and Allen–Feldman sums in our DFT code (97 atoms): 313 s on 16 vCPUs (AMD EPYC)."]}